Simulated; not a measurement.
{"material": "amorphous Zr₀.₈Sr₀.₂O₁.₁N₀.₄₇ on GaN", "family": "amorphous insulators on GaN and silicon carbide", "design": {"channel": "GaN", "host": "Zr", "guest": "Sr", "share": 0.2, "nitrogen": 0.3}, "what": "one periodic stack of amorphous Zr₀.₈Sr₀.₂O₁.₁N₀.₄₇ and GaN(0001), with two interfaces", "formula": "Ga120Sr8Zr34H18N142O52", "method": "Quenched from the melt with the learned potential PET-MAD, and partly relaxed in r²SCAN with the channel's inner planes held. The barriers use this stack's line-up, HSE06 edges for the channel, and dielectric-dependent PBE0 edges for the vibrating glass. The channel is two mirrored halves, whose backs are capped with hydrogen and face each other across a gap.", "check_against_measurements": {"summary": "Barriers for holes were compared with 18 photoemission values from three groups, mostly of simple oxides on GaN. A change of insulator within one group's values was 0.63 eV off, against 1.03 eV for predicting no change, but among the metal oxides alone it was hardly better than predicting no change. Barriers for electrons failed the same check (1.6 eV off, no better than no change), and oxynitrides, the interface's own dipole and the other properties are unchecked.", "properties": {"barrier for holes": {"bar": "missed, with an error in a change of 0.63 eV, where 0.5 was allowed and predicting no change gives 1.03", "least_change_taken_as_resolved": "0.65 eV"}}, "failed": {"barrier for electrons": "an error in a change of 1.63 eV, against a bar of 0.50 and 1.60 for predicting no change"}}, "known_limit": "Against 12 measured cases on GaN and SiC, ten of this method's conduction edges were within about 0.8 eV, as often high as low. MgO's was about 3 eV too low, and that of an oxide of Al and Ti 1.5 eV too high. So a change in the barrier for electrons between insulators was no better than predicting none.", "caveats": ["By our own rule, a cell is partly crystallised if its cations' strongest Bragg peak is over half a perfect crystal's. Glassy ones have 0.15 to 0.4 of it, and some lie between.", "The hybrid's gaps of these glasses can miss those of real films by about 2 eV either way. Silica's is 9.9 eV against a measured 8.9 (Afanas'ev and Stesmans, 2000), and MgO's barriers on GaN are 2.3 eV for holes and 0.1 for electrons, against a measured 1.2 and 2.8 (Supardan and colleagues, 2019)."], "against_photoemission": "This very pair wasn't compared. In the check's ZrO₂ on GaN, the insulator's conduction edge over the channel's valence edge is 0.32 eV below one group's measured value, and the barrier for holes is 0.75 eV above one group's measured value. Nitrogen moves the valence edge, and this design may miss by another amount.", "quench_ps": 13.8, "partly_crystallised": false, "strongest_bragg_peak_of_the_cations": 0.272, "barriers_ev": {"electrons": 1.013, "holes": -0.162}, "r2scan_gap_at_one_k_point_ev": 1.652, "largest_force_left_ev_angstrom": 0.102, "structure_from_learned_potential": {"lattice_angstrom": [[9.567, 5.524, 0.0], [-9.567, 5.524, 0.0], [0.0, 0.0, 47.456]], "sites_fractional": [["Ga", 0.9989, 0.5031, 0.5829], ["Ga", 0.1686, 0.8406, 0.5885], ["Ga", 0.9972, 0.9968, 0.5912], ["Ga", 0.167, 0.3344, 0.5926], ["Ga", 0.3302, 0.6641, 0.593], ["Ga", 0.333, 0.1699, 0.589], ["Ga", 0.5007, 0.5025, 0.5932], ["Ga", 0.662, 0.8336, 0.5936], ["Ga", 0.4964, 0.0025, 0.5917], ["Ga", 0.6627, 0.3317, 0.5924], ["Ga", 0.8328, 0.6677, 0.5916], ["Ga", 0.831, 0.1671, 0.5913], ["N", 0.1673, 0.6689, 0.5767], ["N", 0.3363, 0.0066, 0.5757], ["N", 0.1622, 0.1665, 0.5779], ["N", 0.3326, 0.499, 0.5788], ["N", 0.4958, 0.833, 0.5785], ["N", 0.5014, 0.3386, 0.5778], ["N", 0.6657, 0.6696, 0.5788], ["N", 0.831, 0.9989, 0.5788], ["N", 0.6657, 0.1689, 0.5778], ["N", 0.8287, 0.4977, 0.5775], ["N", 0.9966, 0.833, 0.5766], ["N", 0.0004, 0.3345, 0.5784], ["Ga", 0.1694, 0.6688, 0.5353], ["Ga", 0.3348, 0.0014, 0.5355], ["Ga", 0.1658, 0.1663, 0.5365], ["Ga", 0.3338, 0.5, 0.5373], ["Ga", 0.4999, 0.8335, 0.5373], ["Ga", 0.5006, 0.3348, 0.5366], ["Ga", 0.666, 0.6674, 0.5373], ["Ga", 0.8324, 0.9987, 0.5371], ["Ga", 0.666, 0.1669, 0.5368], ["Ga", 0.8303, 0.4995, 0.5357], ["Ga", 0.9992, 0.8334, 0.536], ["Ga", 0.0002, 0.3312, 0.5359], ["N", 0.0, 0.5, 0.523], ["N", 0.1667, 0.8333, 0.523], ["N", 0.0, 0.0, 0.523], ["N", 0.1667, 0.3333, 0.523], ["N", 0.3333, 0.6667, 0.523], ["N", 0.3333, 0.1667, 0.523], ["N", 0.5, 0.5, 0.523], ["N", 0.6667, 0.8333, 0.523], ["N", 0.5, 0.0, 0.523], ["N", 0.6667, 0.3333, 0.523], ["N", 0.8333, 0.6667, 0.523], ["N", 0.8333, 0.1667, 0.523], ["Ga", 0.0, 0.5, 0.4818], ["Ga", 0.1667, 0.8333, 0.4818], ["Ga", 0.0, 0.0, 0.4818], ["Ga", 0.1667, 0.3333, 0.4818], ["Ga", 0.3333, 0.6667, 0.4818], ["Ga", 0.3333, 0.1667, 0.4818], ["Ga", 0.5, 0.5, 0.4818], ["Ga", 0.6667, 0.8333, 0.4818], ["Ga", 0.5, 0.0, 0.4818], ["Ga", 0.6667, 0.3333, 0.4818], ["Ga", 0.8333, 0.6667, 0.4818], ["Ga", 0.8333, 0.1667, 0.4818], ["N", 0.1667, 0.6667, 0.4683], ["N", 0.3333, 1.0, 0.4683], ["N", 0.1667, 0.1667, 0.4683], ["N", 0.3333, 0.5, 0.4683], ["N", 0.5, 0.8333, 0.4683], ["N", 0.5, 0.3333, 0.4683], ["N", 0.6667, 0.6667, 0.4683], ["N", 0.8333, 1.0, 0.4683], ["N", 0.6667, 0.1667, 0.4683], ["N", 0.8333, 0.5, 0.4683], ["N", 0.0, 0.8333, 0.4683], ["N", 1.0, 0.3333, 0.4683], ["Ga", 0.1667, 0.6667, 0.4271], ["Ga", 0.3333, 1.0, 0.4271], ["Ga", 0.1667, 0.1667, 0.4271], ["Ga", 0.3333, 0.5, 0.4271], ["Ga", 0.5, 0.8333, 0.4271], ["Ga", 0.5, 0.3333, 0.4271], ["Ga", 0.6667, 0.6667, 0.4271], ["Ga", 0.8333, 1.0, 0.4271], ["Ga", 0.6667, 0.1667, 0.4271], ["Ga", 0.8333, 0.5, 0.4271], ["Ga", 0.0, 0.8333, 0.4271], ["Ga", 1.0, 0.3333, 0.4271], ["N", 0.0, 0.5, 0.4136], ["N", 0.1667, 0.8333, 0.4136], ["N", 0.0, 0.0, 0.4136], ["N", 0.1667, 0.3333, 0.4136], ["N", 0.3333, 0.6667, 0.4136], ["N", 0.3333, 0.1667, 0.4136], ["N", 0.5, 0.5, 0.4136], ["N", 0.6667, 0.8333, 0.4136], ["N", 0.5, 0.0, 0.4136], ["N", 0.6667, 0.3333, 0.4136], ["N", 0.8333, 0.6667, 0.4136], ["N", 0.8333, 0.1667, 0.4136], ["Ga", 0.0, 0.5, 0.3723], ["Ga", 0.1667, 0.8333, 0.3723], ["Ga", 0.0, 0.0, 0.3723], ["Ga", 0.1667, 0.3333, 0.3723], ["Ga", 0.3333, 0.6667, 0.3723], ["Ga", 0.3333, 0.1667, 0.3723], ["Ga", 0.5, 0.5, 0.3723], ["Ga", 0.6667, 0.8333, 0.3723], ["Ga", 0.5, 0.0, 0.3723], ["Ga", 0.6667, 0.3333, 0.3723], ["Ga", 0.8333, 0.6667, 0.3723], ["Ga", 0.8333, 0.1667, 0.3723], ["N", 0.1667, 0.6667, 0.3588], ["N", 0.3333, 1.0, 0.3588], ["N", 0.1667, 0.1667, 0.3588], ["N", 0.3333, 0.5, 0.3588], ["N", 0.5, 0.8333, 0.3588], ["N", 0.5, 0.3333, 0.3588], ["N", 0.6667, 0.6667, 0.3588], ["N", 0.8333, 1.0, 0.3588], ["N", 0.6667, 0.1667, 0.3588], ["N", 0.8333, 0.5, 0.3588], ["N", 0.0, 0.8333, 0.3588], ["N", 1.0, 0.3333, 0.3588], ["H", 0.3333, 1.0, 0.3373], ["H", 0.1667, 0.1667, 0.3373], ["H", 0.3333, 0.5, 0.3373], ["H", 0.5, 0.8333, 0.3373], ["H", 0.6667, 0.6667, 0.3373], ["H", 0.6667, 0.1667, 0.3373], ["H", 0.8333, 0.5, 0.3373], ["H", 0.0, 0.8333, 0.3373], ["H", 1.0, 0.3333, 0.3373], ["Ga", 0.0072, 0.5073, 0.0013], ["Ga", 0.1675, 0.8374, 0.9998], ["Ga", 0.0075, 0.0139, 0.9997], ["Ga", 0.1714, 0.3397, 0.9984], ["Ga", 0.3412, 0.6746, 0.9968], ["Ga", 0.3378, 0.1687, 0.0016], ["Ga", 0.504, 0.4967, 0.9987], ["Ga", 0.6679, 0.8354, 0.9993], ["Ga", 0.5001, 0.0037, 0.9991], ["Ga", 0.6832, 0.3404, 0.0029], ["Ga", 0.8375, 0.6743, 0.9996], ["Ga", 0.8345, 0.1658, 0.0099], ["N", 0.1747, 0.6734, 0.0128], ["N", 0.3339, 0.0019, 0.014], ["N", 0.1753, 0.177, 0.0139], ["N", 0.3389, 0.505, 0.0115], ["N", 0.5041, 0.8394, 0.0135], ["N", 0.5085, 0.3331, 0.0135], ["N", 0.6665, 0.6672, 0.0127], ["N", 0.8356, 0.9994, 0.0145], ["N", 0.6681, 0.1674, 0.015], ["N", 0.8422, 0.5099, 0.0149], ["N", 0.0035, 0.8429, 0.0135], ["N", 0.0033, 0.3356, 0.0136], ["Ga", 0.1694, 0.6689, 0.0542], ["Ga", 0.333, 0.9998, 0.0549], ["Ga", 0.1677, 0.168, 0.0548], ["Ga", 0.3348, 0.5017, 0.0535], ["Ga", 0.5001, 0.8337, 0.0541], ["Ga", 0.5006, 0.3336, 0.0549], ["Ga", 0.6665, 0.6664, 0.0541], ["Ga", 0.8333, 0.9966, 0.056], ["Ga", 0.6639, 0.1659, 0.0563], ["Ga", 0.8349, 0.5022, 0.0554], ["Ga", 0.0007, 0.8343, 0.0544], ["Ga", 0.0033, 0.3362, 0.0558], ["N", 0.0, 0.5, 0.0682], ["N", 0.1667, 0.8333, 0.0682], ["N", 0.0, 0.0, 0.0682], ["N", 0.1667, 0.3333, 0.0682], ["N", 0.3333, 0.6667, 0.0682], ["N", 0.3333, 0.1667, 0.0682], ["N", 0.5, 0.5, 0.0682], ["N", 0.6667, 0.8333, 0.0682], ["N", 0.5, 0.0, 0.0682], ["N", 0.6667, 0.3333, 0.0682], ["N", 0.8333, 0.6667, 0.0682], ["N", 0.8333, 0.1667, 0.0682], ["Ga", 0.0, 0.5, 0.1095], ["Ga", 0.1667, 0.8333, 0.1095], ["Ga", 0.0, 0.0, 0.1095], ["Ga", 0.1667, 0.3333, 0.1095], ["Ga", 0.3333, 0.6667, 0.1095], ["Ga", 0.3333, 0.1667, 0.1095], ["Ga", 0.5, 0.5, 0.1095], ["Ga", 0.6667, 0.8333, 0.1095], ["Ga", 0.5, 0.0, 0.1095], ["Ga", 0.6667, 0.3333, 0.1095], ["Ga", 0.8333, 0.6667, 0.1095], ["Ga", 0.8333, 0.1667, 0.1095], ["N", 0.1667, 0.6667, 0.1229], ["N", 0.3333, 1.0, 0.1229], ["N", 0.1667, 0.1667, 0.1229], ["N", 0.3333, 0.5, 0.1229], ["N", 0.5, 0.8333, 0.1229], ["N", 0.5, 0.3333, 0.1229], ["N", 0.6667, 0.6667, 0.1229], ["N", 0.8333, 1.0, 0.1229], ["N", 0.6667, 0.1667, 0.1229], ["N", 0.8333, 0.5, 0.1229], ["N", 0.0, 0.8333, 0.1229], ["N", 1.0, 0.3333, 0.1229], ["Ga", 0.1667, 0.6667, 0.1642], ["Ga", 0.3333, 1.0, 0.1642], ["Ga", 0.1667, 0.1667, 0.1642], ["Ga", 0.3333, 0.5, 0.1642], ["Ga", 0.5, 0.8333, 0.1642], ["Ga", 0.5, 0.3333, 0.1642], ["Ga", 0.6667, 0.6667, 0.1642], ["Ga", 0.8333, 1.0, 0.1642], ["Ga", 0.6667, 0.1667, 0.1642], ["Ga", 0.8333, 0.5, 0.1642], ["Ga", 0.0, 0.8333, 0.1642], ["Ga", 1.0, 0.3333, 0.1642], ["N", 0.0, 0.5, 0.1777], ["N", 0.1667, 0.8333, 0.1777], ["N", 0.0, 0.0, 0.1777], ["N", 0.1667, 0.3333, 0.1777], ["N", 0.3333, 0.6667, 0.1777], ["N", 0.3333, 0.1667, 0.1777], ["N", 0.5, 0.5, 0.1777], ["N", 0.6667, 0.8333, 0.1777], ["N", 0.5, 0.0, 0.1777], ["N", 0.6667, 0.3333, 0.1777], ["N", 0.8333, 0.6667, 0.1777], ["N", 0.8333, 0.1667, 0.1777], ["Ga", 0.0, 0.5, 0.2189], ["Ga", 0.1667, 0.8333, 0.2189], ["Ga", 0.0, 0.0, 0.2189], ["Ga", 0.1667, 0.3333, 0.2189], ["Ga", 0.3333, 0.6667, 0.2189], ["Ga", 0.3333, 0.1667, 0.2189], ["Ga", 0.5, 0.5, 0.2189], ["Ga", 0.6667, 0.8333, 0.2189], ["Ga", 0.5, 0.0, 0.2189], ["Ga", 0.6667, 0.3333, 0.2189], ["Ga", 0.8333, 0.6667, 0.2189], ["Ga", 0.8333, 0.1667, 0.2189], ["N", 0.1667, 0.6667, 0.2324], ["N", 0.3333, 1.0, 0.2324], ["N", 0.1667, 0.1667, 0.2324], ["N", 0.3333, 0.5, 0.2324], ["N", 0.5, 0.8333, 0.2324], ["N", 0.5, 0.3333, 0.2324], ["N", 0.6667, 0.6667, 0.2324], ["N", 0.8333, 1.0, 0.2324], ["N", 0.6667, 0.1667, 0.2324], ["N", 0.8333, 0.5, 0.2324], ["N", 0.0, 0.8333, 0.2324], ["N", 1.0, 0.3333, 0.2324], ["H", 0.3333, 1.0, 0.2539], ["H", 0.1667, 0.1667, 0.2539], ["H", 0.3333, 0.5, 0.2539], ["H", 0.5, 0.8333, 0.2539], ["H", 0.6667, 0.6667, 0.2539], ["H", 0.6667, 0.1667, 0.2539], ["H", 0.8333, 0.5, 0.2539], ["H", 0.0, 0.8333, 0.2539], ["H", 1.0, 0.3333, 0.2539], ["N", 0.4966, 0.0171, 0.632], ["Zr", 0.8399, 0.513, 0.8773], ["Zr", 0.4686, 0.1732, 0.6557], ["O", 0.7041, 0.2914, 0.8652], ["Zr", 0.9895, 0.8811, 0.9418], ["O", 0.9278, 0.4358, 0.9061], ["N", 0.9836, 0.573, 0.846], ["Sr", 0.8428, 0.9294, 0.7753], ["O", 0.0118, 0.9901, 0.6318], ["O", 0.5553, 0.1027, 0.7415], ["Zr", 0.3243, 0.9929, 0.9345], ["O", 0.638, 0.6476, 0.6808], ["O", 0.4822, 0.1769, 0.9105], ["O", 0.5183, 0.5225, 0.6329], ["Zr", 0.332, 0.9706, 0.7576], ["O", 0.6084, 0.4865, 0.8021], ["O", 0.1927, 0.9068, 0.7923], ["N", 0.9784, 0.8531, 0.6926], ["N", 0.6681, 0.5183, 0.8576], ["Sr", 0.4463, 0.4112, 0.7215], ["Zr", 0.7667, 0.5783, 0.7726], ["N", 0.3838, 0.823, 0.7391], ["N", 0.2997, 0.7426, 0.8198], ["N", 0.4914, 0.0241, 0.9602], ["Zr", 0.298, 0.5632, 0.8058], ["O", 0.7283, 0.2922, 0.8094], ["Zr", 0.599, 0.3469, 0.8322], ["O", 0.5152, 0.454, 0.9608], ["O", 0.0138, 0.5021, 0.963], ["Zr", 0.3081, 0.8134, 0.6499], ["O", 0.24, 0.422, 0.839], ["Zr", 0.4654, 0.6434, 0.6595], ["O", 0.1409, 0.8763, 0.8509], ["N", 0.8731, 0.2206, 0.7554], ["Zr", 0.6867, 0.5167, 0.6561], ["N", 0.1556, 0.0124, 0.9128], ["Zr", 0.5646, 0.316, 0.9427], ["O", 0.9717, 0.7027, 0.9031], ["O", 0.5774, 0.0997, 0.6833], ["Zr", 0.6908, 0.6734, 0.8316], ["N", 0.7385, 0.956, 0.7127], ["O", 0.8648, 0.8818, 0.9092], ["N", 0.3826, 0.2179, 0.8391], ["Zr", 0.016, 0.8029, 0.6505], ["O", 0.2832, 0.3232, 0.9017], ["Sr", 0.6403, 0.6473, 0.9299], ["O", 0.5312, 0.7124, 0.8216], ["O", 0.669, 0.0006, 0.8532], ["Zr", 0.0873, 0.6814, 0.81], ["O", 0.9724, 0.6309, 0.7723], ["Zr", 0.2577, 0.2775, 0.8612], ["Zr", 0.5238, 0.8998, 0.8218], ["Zr", 0.3091, 0.0121, 0.8268], ["O", 0.6411, 0.8409, 0.6331], ["O", 0.2738, 0.0843, 0.6769], ["O", 0.8194, 0.1605, 0.6297], ["Zr", 0.2036, 0.2093, 0.938], ["O", 0.5427, 0.3409, 0.6827], ["N", 0.1873, 0.864, 0.6267], ["Sr", 0.7267, 0.3179, 0.7079], ["O", 0.3397, 0.5336, 0.7644], ["O", 0.7321, 0.345, 0.9638], ["Zr", 0.779, 0.7891, 0.7069], ["O", 0.8854, 0.2527, 0.689], ["O", 0.1608, 0.8589, 0.9605], ["O", 0.6763, 0.9923, 0.7924], ["N", 0.3128, 0.6472, 0.633], ["N", 0.0785, 0.5306, 0.7257], ["Zr", 0.5264, 0.875, 0.939], ["O", 0.1055, 0.1852, 0.6915], ["Zr", 0.2923, 0.6127, 0.7302], ["O", 0.8397, 0.7396, 0.8026], ["Zr", 0.5821, 0.1023, 0.8842], ["O", 0.3881, 0.8955, 0.9084], ["O", 0.1627, 0.3403, 0.9594], ["O", 0.3222, 0.1346, 0.7402], ["Zr", 0.1604, 0.1589, 0.6512], ["O", 0.821, 0.841, 0.8561], ["Sr", 0.2164, 0.7239, 0.8761], ["O", 0.5582, 0.7723, 0.9017], ["Sr", 0.9368, 0.326, 0.836], ["O", 0.1542, 0.3154, 0.6319], ["Sr", 0.0956, 0.4447, 0.6681], ["N", 0.8529, 0.6851, 0.9604], ["O", 0.6404, 0.335, 0.632], ["Zr", 0.9695, 0.4424, 0.7613], ["N", 0.0211, 0.0558, 0.9606], ["Zr", 0.9028, 0.5548, 0.9388], ["O", 0.7034, 0.4681, 0.9177], ["O", 0.6727, 0.8507, 0.9608], ["Sr", 0.9114, 0.2628, 0.9396], ["Zr", 0.147, 0.0307, 0.7144], ["O", 0.3759, 0.7099, 0.9591], ["O", 0.434, 0.9791, 0.853], ["Zr", 0.0251, 0.6853, 0.7095], ["Zr", 0.5481, 0.9498, 0.7139], ["O", 0.8315, 0.5549, 0.6895], ["O", 0.0089, 0.0426, 0.7397], ["N", 0.8439, 0.6535, 0.6306], ["N", 0.7044, 0.0647, 0.9102], ["Zr", 0.6639, 0.0201, 0.6514], ["O", 0.1555, 0.8643, 0.733], ["N", 0.3445, 0.5409, 0.6947], ["O", 0.3366, 0.1972, 0.628], ["N", 0.1304, 0.7138, 0.6748], ["Zr", 0.6846, 0.1674, 0.7754], ["Zr", 0.7293, 0.9226, 0.8861], ["O", 0.0691, 0.1103, 0.8616], ["O", 0.4654, 0.0386, 0.7968], ["O", 0.3448, 0.1779, 0.9601], ["O", 0.7537, 0.3943, 0.7568], ["Zr", 0.0223, 0.9183, 0.8776], ["Zr", 0.9228, 0.1502, 0.7177], ["N", 0.0911, 0.4962, 0.797], ["O", 0.4826, 0.8335, 0.6768], ["N", 0.7303, 0.6838, 0.7434]]}, "structure_after_r2scan": {"lattice_angstrom": [[9.567, 5.524, 0.0], [-9.567, 5.524, 0.0], [0.0, 0.0, 47.456]], "sites_fractional": [["Ga", 0.998, 0.5016, 0.5836], ["Ga", 0.1685, 0.8384, 0.5885], ["Ga", 0.996, 0.9946, 0.591], ["Ga", 0.1655, 0.3318, 0.5926], ["Ga", 0.3299, 0.6617, 0.5927], ["Ga", 0.3314, 0.1681, 0.5892], ["Ga", 0.5, 0.5009, 0.5932], ["Ga", 0.6622, 0.8337, 0.5945], ["Ga", 0.4967, 0.0008, 0.5929], ["Ga", 0.6606, 0.3282, 0.5925], ["Ga", 0.8307, 0.664, 0.5917], ["Ga", 0.8288, 0.1641, 0.5911], ["N", 0.1667, 0.6667, 0.5765], ["N", 0.3365, 0.0057, 0.576], ["N", 0.161, 0.1644, 0.5777], ["N", 0.3316, 0.496, 0.5786], ["N", 0.4961, 0.8318, 0.5787], ["N", 0.5, 0.3366, 0.5778], ["N", 0.6649, 0.6688, 0.5789], ["N", 0.8305, 0.9972, 0.5786], ["N", 0.6643, 0.1666, 0.5777], ["N", 0.827, 0.4944, 0.5773], ["N", 0.9955, 0.8305, 0.5767], ["N", 0.9992, 0.3328, 0.5783], ["Ga", 0.1691, 0.6684, 0.5355], ["Ga", 0.3353, 0.0015, 0.536], ["Ga", 0.1657, 0.1661, 0.5367], ["Ga", 0.3338, 0.4996, 0.5373], ["Ga", 0.5002, 0.8337, 0.5377], ["Ga", 0.5004, 0.3346, 0.5369], ["Ga", 0.6659, 0.6677, 0.5376], ["Ga", 0.8322, 0.9983, 0.5372], ["Ga", 0.6654, 0.1665, 0.537], ["Ga", 0.8301, 0.4991, 0.5359], ["Ga", 0.9989, 0.8331, 0.5362], ["Ga", 0.0002, 0.3313, 0.5362], ["N", 0.0, 0.5, 0.523], ["N", 0.1667, 0.8333, 0.523], ["N", 0.0, 0.0, 0.523], ["N", 0.1667, 0.3333, 0.523], ["N", 0.3333, 0.6667, 0.523], ["N", 0.3333, 0.1667, 0.523], ["N", 0.5, 0.5, 0.523], ["N", 0.6667, 0.8333, 0.523], ["N", 0.5, 0.0, 0.523], ["N", 0.6667, 0.3333, 0.523], ["N", 0.8333, 0.6667, 0.523], ["N", 0.8333, 0.1667, 0.523], ["Ga", 0.0, 0.5, 0.4818], ["Ga", 0.1667, 0.8333, 0.4818], ["Ga", 0.0, 0.0, 0.4818], ["Ga", 0.1667, 0.3333, 0.4818], ["Ga", 0.3333, 0.6667, 0.4818], ["Ga", 0.3333, 0.1667, 0.4818], ["Ga", 0.5, 0.5, 0.4818], ["Ga", 0.6667, 0.8333, 0.4818], ["Ga", 0.5, 0.0, 0.4818], ["Ga", 0.6667, 0.3333, 0.4818], ["Ga", 0.8333, 0.6667, 0.4818], ["Ga", 0.8333, 0.1667, 0.4818], ["N", 0.1667, 0.6667, 0.4683], ["N", 0.3333, 1.0, 0.4683], ["N", 0.1667, 0.1667, 0.4683], ["N", 0.3333, 0.5, 0.4683], ["N", 0.5, 0.8333, 0.4683], ["N", 0.5, 0.3333, 0.4683], ["N", 0.6667, 0.6667, 0.4683], ["N", 0.8333, 1.0, 0.4683], ["N", 0.6667, 0.1667, 0.4683], ["N", 0.8333, 0.5, 0.4683], ["N", 0.0, 0.8333, 0.4683], ["N", 1.0, 0.3333, 0.4683], ["Ga", 0.1667, 0.6667, 0.4271], ["Ga", 0.3333, 1.0, 0.4271], ["Ga", 0.1667, 0.1667, 0.4271], ["Ga", 0.3333, 0.5, 0.4271], ["Ga", 0.5, 0.8333, 0.4271], ["Ga", 0.5, 0.3333, 0.4271], ["Ga", 0.6667, 0.6667, 0.4271], ["Ga", 0.8333, 1.0, 0.4271], ["Ga", 0.6667, 0.1667, 0.4271], ["Ga", 0.8333, 0.5, 0.4271], ["Ga", 0.0, 0.8333, 0.4271], ["Ga", 1.0, 0.3333, 0.4271], ["N", 0.0, 0.5, 0.4136], ["N", 0.1667, 0.8333, 0.4136], ["N", 0.0, 0.0, 0.4136], ["N", 0.1667, 0.3333, 0.4136], ["N", 0.3333, 0.6667, 0.4136], ["N", 0.3333, 0.1667, 0.4136], ["N", 0.5, 0.5, 0.4136], ["N", 0.6667, 0.8333, 0.4136], ["N", 0.5, 0.0, 0.4136], ["N", 0.6667, 0.3333, 0.4136], ["N", 0.8333, 0.6667, 0.4136], ["N", 0.8333, 0.1667, 0.4136], ["Ga", 0.0, 0.5, 0.3723], ["Ga", 0.1667, 0.8333, 0.3723], ["Ga", 0.0, 0.0, 0.3723], ["Ga", 0.1667, 0.3333, 0.3723], ["Ga", 0.3333, 0.6667, 0.3723], ["Ga", 0.3333, 0.1667, 0.3723], ["Ga", 0.5, 0.5, 0.3723], ["Ga", 0.6667, 0.8333, 0.3723], ["Ga", 0.5, 0.0, 0.3723], ["Ga", 0.6667, 0.3333, 0.3723], ["Ga", 0.8333, 0.6667, 0.3723], ["Ga", 0.8333, 0.1667, 0.3723], ["N", 0.1667, 0.6667, 0.3588], ["N", 0.3333, 1.0, 0.3588], ["N", 0.1667, 0.1667, 0.3588], ["N", 0.3333, 0.5, 0.3588], ["N", 0.5, 0.8333, 0.3588], ["N", 0.5, 0.3333, 0.3588], ["N", 0.6667, 0.6667, 0.3588], ["N", 0.8333, 1.0, 0.3588], ["N", 0.6667, 0.1667, 0.3588], ["N", 0.8333, 0.5, 0.3588], ["N", 0.0, 0.8333, 0.3588], ["N", 1.0, 0.3333, 0.3588], ["H", 0.3333, 1.0, 0.3373], ["H", 0.1667, 0.1667, 0.3373], ["H", 0.3333, 0.5, 0.3373], ["H", 0.5, 0.8333, 0.3373], ["H", 0.6667, 0.6667, 0.3373], ["H", 0.6667, 0.1667, 0.3373], ["H", 0.8333, 0.5, 0.3373], ["H", 0.0, 0.8333, 0.3373], ["H", 1.0, 0.3333, 0.3373], ["Ga", 0.0053, 0.5036, 0.0004], ["Ga", 0.1649, 0.8336, 0.9995], ["Ga", 0.0043, 0.0095, 0.999], ["Ga", 0.1694, 0.3364, 0.9983], ["Ga", 0.3397, 0.6712, 0.997], ["Ga", 0.3348, 0.1648, 0.001], ["Ga", 0.5008, 0.4916, 0.9983], ["Ga", 0.6654, 0.8322, 0.9992], ["Ga", 0.4977, 0.0006, 0.9982], ["Ga", 0.6809, 0.3373, 0.0026], ["Ga", 0.8349, 0.6698, 0.999], ["Ga", 0.8331, 0.1638, 0.0101], ["N", 0.1724, 0.6698, 0.0126], ["N", 0.3316, 0.9987, 0.0137], ["N", 0.1727, 0.173, 0.0136], ["N", 0.3371, 0.5014, 0.0116], ["N", 0.5024, 0.8372, 0.0134], ["N", 0.5059, 0.3288, 0.0135], ["N", 0.6637, 0.6633, 0.0125], ["N", 0.8337, 0.9969, 0.0144], ["N", 0.6662, 0.1646, 0.0149], ["N", 0.8407, 0.5062, 0.0147], ["N", 0.0009, 0.839, 0.0133], ["N", 0.0024, 0.3335, 0.0139], ["Ga", 0.1689, 0.6684, 0.054], ["Ga", 0.3328, 0.9994, 0.0545], ["Ga", 0.1675, 0.1675, 0.0545], ["Ga", 0.3346, 0.5012, 0.0534], ["Ga", 0.4999, 0.8337, 0.0539], ["Ga", 0.5001, 0.333, 0.0547], ["Ga", 0.666, 0.6657, 0.0538], ["Ga", 0.8332, 0.9961, 0.0558], ["Ga", 0.6633, 0.1655, 0.056], ["Ga", 0.8349, 0.5021, 0.0551], ["Ga", 0.0003, 0.8339, 0.0541], ["Ga", 0.0034, 0.3362, 0.0556], ["N", 0.0, 0.5, 0.0682], ["N", 0.1667, 0.8333, 0.0682], ["N", 0.0, 0.0, 0.0682], ["N", 0.1667, 0.3333, 0.0682], ["N", 0.3333, 0.6667, 0.0682], ["N", 0.3333, 0.1667, 0.0682], ["N", 0.5, 0.5, 0.0682], ["N", 0.6667, 0.8333, 0.0682], ["N", 0.5, 0.0, 0.0682], ["N", 0.6667, 0.3333, 0.0682], ["N", 0.8333, 0.6667, 0.0682], ["N", 0.8333, 0.1667, 0.0682], ["Ga", 0.0, 0.5, 0.1095], ["Ga", 0.1667, 0.8333, 0.1095], ["Ga", 0.0, 0.0, 0.1095], ["Ga", 0.1667, 0.3333, 0.1095], ["Ga", 0.3333, 0.6667, 0.1095], ["Ga", 0.3333, 0.1667, 0.1095], ["Ga", 0.5, 0.5, 0.1095], ["Ga", 0.6667, 0.8333, 0.1095], ["Ga", 0.5, 0.0, 0.1095], ["Ga", 0.6667, 0.3333, 0.1095], ["Ga", 0.8333, 0.6667, 0.1095], ["Ga", 0.8333, 0.1667, 0.1095], ["N", 0.1667, 0.6667, 0.1229], ["N", 0.3333, 1.0, 0.1229], ["N", 0.1667, 0.1667, 0.1229], ["N", 0.3333, 0.5, 0.1229], ["N", 0.5, 0.8333, 0.1229], ["N", 0.5, 0.3333, 0.1229], ["N", 0.6667, 0.6667, 0.1229], ["N", 0.8333, 1.0, 0.1229], ["N", 0.6667, 0.1667, 0.1229], ["N", 0.8333, 0.5, 0.1229], ["N", 0.0, 0.8333, 0.1229], ["N", 1.0, 0.3333, 0.1229], ["Ga", 0.1667, 0.6667, 0.1642], ["Ga", 0.3333, 1.0, 0.1642], ["Ga", 0.1667, 0.1667, 0.1642], ["Ga", 0.3333, 0.5, 0.1642], ["Ga", 0.5, 0.8333, 0.1642], ["Ga", 0.5, 0.3333, 0.1642], ["Ga", 0.6667, 0.6667, 0.1642], ["Ga", 0.8333, 1.0, 0.1642], ["Ga", 0.6667, 0.1667, 0.1642], ["Ga", 0.8333, 0.5, 0.1642], ["Ga", 0.0, 0.8333, 0.1642], ["Ga", 1.0, 0.3333, 0.1642], ["N", 0.0, 0.5, 0.1777], ["N", 0.1667, 0.8333, 0.1777], ["N", 0.0, 0.0, 0.1777], ["N", 0.1667, 0.3333, 0.1777], ["N", 0.3333, 0.6667, 0.1777], ["N", 0.3333, 0.1667, 0.1777], ["N", 0.5, 0.5, 0.1777], ["N", 0.6667, 0.8333, 0.1777], ["N", 0.5, 0.0, 0.1777], ["N", 0.6667, 0.3333, 0.1777], ["N", 0.8333, 0.6667, 0.1777], ["N", 0.8333, 0.1667, 0.1777], ["Ga", 0.0, 0.5, 0.2189], ["Ga", 0.1667, 0.8333, 0.2189], ["Ga", 0.0, 0.0, 0.2189], ["Ga", 0.1667, 0.3333, 0.2189], ["Ga", 0.3333, 0.6667, 0.2189], ["Ga", 0.3333, 0.1667, 0.2189], ["Ga", 0.5, 0.5, 0.2189], ["Ga", 0.6667, 0.8333, 0.2189], ["Ga", 0.5, 0.0, 0.2189], ["Ga", 0.6667, 0.3333, 0.2189], ["Ga", 0.8333, 0.6667, 0.2189], ["Ga", 0.8333, 0.1667, 0.2189], ["N", 0.1667, 0.6667, 0.2324], ["N", 0.3333, 1.0, 0.2324], ["N", 0.1667, 0.1667, 0.2324], ["N", 0.3333, 0.5, 0.2324], ["N", 0.5, 0.8333, 0.2324], ["N", 0.5, 0.3333, 0.2324], ["N", 0.6667, 0.6667, 0.2324], ["N", 0.8333, 1.0, 0.2324], ["N", 0.6667, 0.1667, 0.2324], ["N", 0.8333, 0.5, 0.2324], ["N", 0.0, 0.8333, 0.2324], ["N", 1.0, 0.3333, 0.2324], ["H", 0.3333, 1.0, 0.2539], ["H", 0.1667, 0.1667, 0.2539], ["H", 0.3333, 0.5, 0.2539], ["H", 0.5, 0.8333, 0.2539], ["H", 0.6667, 0.6667, 0.2539], ["H", 0.6667, 0.1667, 0.2539], ["H", 0.8333, 0.5, 0.2539], ["H", 0.0, 0.8333, 0.2539], ["H", 1.0, 0.3333, 0.2539], ["N", 0.4972, 0.0129, 0.6327], ["Zr", 0.8231, 0.4879, 0.8767], ["Zr", 0.4571, 0.1593, 0.6554], ["O", 0.6891, 0.2666, 0.8644], ["Zr", 0.9805, 0.8668, 0.9411], ["O", 0.9053, 0.409, 0.9066], ["N", 0.9659, 0.5428, 0.8458], ["Sr", 0.8393, 0.9111, 0.7782], ["O", 0.0084, 0.9837, 0.6312], ["O", 0.5299, 0.0745, 0.7422], ["Zr", 0.3138, 0.9796, 0.9335], ["O", 0.63, 0.633, 0.6822], ["O", 0.4702, 0.1607, 0.9098], ["O", 0.5169, 0.5191, 0.6324], ["Zr", 0.308, 0.9423, 0.7575], ["O", 0.591, 0.4603, 0.8016], ["O", 0.1714, 0.8799, 0.7924], ["N", 0.9633, 0.8261, 0.6912], ["N", 0.6497, 0.4897, 0.8572], ["Sr", 0.4653, 0.4319, 0.7211], ["Zr", 0.7514, 0.5541, 0.7724], ["N", 0.3574, 0.795, 0.7377], ["N", 0.2818, 0.715, 0.8185], ["N", 0.4907, 0.0203, 0.9591], ["Zr", 0.2787, 0.5329, 0.8045], ["O", 0.7107, 0.2646, 0.8087], ["Zr", 0.5814, 0.3196, 0.8315], ["O", 0.5052, 0.4395, 0.9609], ["O", 0.0059, 0.4902, 0.9624], ["Zr", 0.3032, 0.8028, 0.6499], ["O", 0.2211, 0.388, 0.837], ["Zr", 0.4594, 0.6336, 0.6599], ["O", 0.1226, 0.8448, 0.8504], ["N", 0.8513, 0.1932, 0.7534], ["Zr", 0.6806, 0.5049, 0.6563], ["N", 0.1448, 0.9933, 0.9119], ["Zr", 0.5533, 0.2981, 0.9424], ["O", 0.9575, 0.6797, 0.9022], ["O", 0.5483, 0.0784, 0.6846], ["Zr", 0.6709, 0.644, 0.8313], ["N", 0.7162, 0.9376, 0.7072], ["O", 0.8542, 0.8655, 0.9088], ["N", 0.367, 0.1881, 0.839], ["Zr", 0.0122, 0.7951, 0.6497], ["O", 0.2512, 0.299, 0.9007], ["Sr", 0.6292, 0.6325, 0.9302], ["O", 0.5127, 0.6844, 0.8214], ["O", 0.655, 0.9783, 0.8523], ["Zr", 0.0702, 0.654, 0.81], ["O", 0.9563, 0.6041, 0.772], ["Zr", 0.239, 0.2484, 0.8602], ["Zr", 0.5056, 0.8704, 0.8211], ["Zr", 0.2921, 0.9828, 0.8267], ["O", 0.6487, 0.8454, 0.6337], ["O", 0.2548, 0.0645, 0.6764], ["O", 0.8154, 0.1566, 0.629], ["Zr", 0.1919, 0.1957, 0.9377], ["O", 0.5322, 0.3292, 0.6821], ["N", 0.1869, 0.8584, 0.6266], ["Sr", 0.7063, 0.294, 0.708], ["O", 0.3256, 0.5111, 0.7632], ["O", 0.7243, 0.3362, 0.9638], ["Zr", 0.7745, 0.7814, 0.7083], ["O", 0.8443, 0.2076, 0.6845], ["O", 0.1548, 0.8493, 0.9605], ["O", 0.6599, 0.964, 0.7916], ["N", 0.31, 0.6399, 0.6322], ["N", 0.054, 0.4965, 0.724], ["Zr", 0.5215, 0.8658, 0.9387], ["O", 0.0849, 0.1642, 0.6917], ["Zr", 0.2702, 0.5856, 0.7295], ["O", 0.8234, 0.7121, 0.8027], ["Zr", 0.565, 0.0782, 0.8829], ["O", 0.3779, 0.8794, 0.9085], ["O", 0.1562, 0.3274, 0.9598], ["O", 0.2918, 0.1038, 0.7412], ["Zr", 0.1517, 0.1511, 0.6515], ["O", 0.8045, 0.8121, 0.8559], ["Sr", 0.204, 0.7004, 0.876], ["O", 0.547, 0.7557, 0.9017], ["Sr", 0.9184, 0.2987, 0.8357], ["O", 0.1466, 0.3069, 0.6316], ["Sr", 0.0739, 0.4276, 0.6669], ["N", 0.8442, 0.6718, 0.9598], ["O", 0.6325, 0.3255, 0.6317], ["Zr", 0.9496, 0.415, 0.7606], ["N", 0.0111, 0.0413, 0.9599], ["Zr", 0.8885, 0.5356, 0.9383], ["O", 0.687, 0.451, 0.9175], ["O", 0.6691, 0.8456, 0.9608], ["Sr", 0.8958, 0.2404, 0.9391], ["Zr", 0.1294, 0.0081, 0.7136], ["O", 0.3727, 0.7005, 0.9594], ["O", 0.4141, 0.9444, 0.853], ["Zr", 0.0116, 0.6622, 0.7081], ["Zr", 0.5253, 0.9269, 0.7134], ["O", 0.8215, 0.5262, 0.6881], ["O", 0.9566, 0.9862, 0.7349], ["N", 0.8414, 0.6424, 0.6305], ["N", 0.6924, 0.0464, 0.9091], ["Zr", 0.6728, 0.0222, 0.6542], ["O", 0.1326, 0.8398, 0.7325], ["N", 0.3325, 0.5259, 0.6939], ["O", 0.3273, 0.1889, 0.6281], ["N", 0.1219, 0.6968, 0.6738], ["Zr", 0.6636, 0.1381, 0.7751], ["Zr", 0.7169, 0.9028, 0.8852], ["O", 0.0513, 0.0796, 0.8592], ["O", 0.4466, 0.0084, 0.7968], ["O", 0.3349, 0.165, 0.9597], ["O", 0.7343, 0.368, 0.7566], ["Zr", 0.0057, 0.8913, 0.8764], ["Zr", 0.8989, 0.1246, 0.7158], ["N", 0.0723, 0.4665, 0.7963], ["O", 0.4714, 0.8181, 0.6757], ["N", 0.7116, 0.6578, 0.7431]]}, "definitions": "The barrier for holes is the channel's valence edge less the insulator's, and that for electrons is the insulator's conduction edge less the channel's. By our own rule, the glass's valence edge passes over one filled level for every 20 anions, which in oxides usually puts it 0.2 to 0.7 eV under the highest, and with nitrogen can put it further. Its conduction edge passes over up to as many empty levels that are spread over fewer than ten atoms.", "run_times": ["r²SCAN and HSE06 on the channel's crystal (4 atoms): 11 s on 16 vCPUs (Intel Xeon).", "melt, quench and vibrations of the glass with PET-MAD, 6 runs (103 atoms): 881 to 2,133 s each on 4 vCPUs (AMD EPYC, Intel Xeon).", "r²SCAN relaxation of the glass in the DFT code, 6 runs (103 atoms): 178 to 1,825 s each on 16 vCPUs (AMD EPYC).", "levels of the glass in the DFT code, once with HSE06 and twice with dielectric-dependent PBE0, 6 runs (103 atoms): 225 to 472 s each on 16 vCPUs (AMD EPYC, Intel Xeon).", "melt and quench of the insulator on the channel with PET-MAD, 10 runs (284 atoms): 1,249 to 4,501 s each on 16 vCPUs (AMD EPYC).", "r²SCAN relaxation of the stack in the DFT code, 10 runs (374 atoms): 366 to 1,311 s each on 16 vCPUs (AMD EPYC, Intel Xeon)."]}